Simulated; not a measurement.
{"material": "amorphous B₃₇Si₃₇Al₂₆ oxide", "nominal_atomic_percent": {"Al": 9.68, "B": 13.78, "O": 62.76, "Si": 13.78}, "how_its_cells_were_made": "The learned potential PET-MAD-S 1.6 cooled 6 melts of about 102 atoms (starting temperature 4100 to 4400 K) at 110 to 120 K/ps, with its pressure corrected to DFT's, to 45% of their starting temperature, and then to 300 K in a few ps. VASP, in r²SCAN+rVV10 without spin, then relaxed each glass's atoms and volume at 0 K. Springs kept the hot anions from pairing. So fast a quench leaves more disorder than a real glass has, and the composition may really crystallise or unmix.", "caution": "Some of these results are doubtful; see the notes after them.", "cell": "Number 3 of 6. One cell's values scatter about the glass's.", "atoms_in_the_cell": {"Al": 10, "B": 14, "O": 64, "Si": 14}, "structure": {"method": "A learned potential's quench, last relaxed in r²SCAN+rVV10 by our DFT code.", "cubic_cell_side_angstrom": 11.25, "positions_angstrom": {"Al": [[2.42, 1.84, 5.11], [9.56, 5.03, 8.74], [10.97, 11.13, 9.66], [2.39, 9.32, 1.09], [8.98, 2.97, 10.55], [3.22, 0.01, 2.87], [7.62, 6.37, 7.85], [1.44, 10.15, 5.21], [3.35, 0.75, 10.52], [1.77, 1.0, 7.62]], "B": [[0.54, 6.82, 8.15], [10.14, 11.13, 4.13], [8.41, 0.11, 2.35], [10.26, 4.47, 4.04], [1.98, 5.32, 1.22], [10.48, 2.29, 8.24], [7.11, 6.46, 1.76], [10.57, 3.17, 1.83], [5.75, 9.9, 4.88], [6.82, 4.74, 9.75], [4.25, 2.86, 7.03], [7.76, 0.6, 11.22], [2.33, 3.37, 11.13], [8.61, 10.08, 8.23]], "O": [[4.74, 3.01, 8.26], [3.24, 8.96, 8.79], [9.69, 5.62, 4.47], [2.29, 8.69, 4.89], [6.41, 5.69, 8.91], [10.28, 4.18, 2.71], [5.22, 11.12, 4.5], [7.0, 9.84, 5.35], [9.43, 10.75, 9.05], [0.76, 9.77, 9.43], [7.97, 1.62, 10.39], [9.42, 10.75, 3.04], [1.86, 0.05, 1.74], [1.49, 4.25, 0.48], [4.97, 4.82, 3.62], [9.87, 2.32, 7.04], [9.91, 3.16, 0.69], [7.72, 6.67, 2.96], [0.03, 5.76, 8.53], [6.76, 10.93, 11.02], [2.44, 0.22, 4.45], [8.9, 8.08, 4.84], [3.31, 5.22, 1.56], [5.47, 8.82, 10.2], [7.82, 6.35, 0.59], [5.74, 6.37, 1.69], [0.9, 1.68, 6.01], [1.12, 6.28, 1.61], [3.41, 10.35, 11.12], [4.75, 3.6, 6.01], [11.1, 10.36, 4.67], [7.31, 9.81, 8.64], [3.12, 7.99, 0.1], [0.77, 8.85, 1.34], [10.31, 7.22, 0.13], [8.73, 5.2, 7.27], [1.13, 7.87, 7.71], [7.23, 0.43, 2.94], [11.2, 0.57, 11.21], [10.18, 3.26, 9.17], [4.79, 1.64, 10.55], [8.07, 8.7, 10.9], [5.86, 2.41, 3.99], [10.27, 7.46, 2.72], [8.18, 4.41, 9.93], [1.67, 10.43, 7.0], [0.17, 1.31, 8.53], [8.61, 0.4, 1.05], [2.63, 0.6, 9.01], [0.28, 2.19, 2.13], [7.17, 7.63, 6.81], [9.86, 1.16, 4.63], [4.58, 0.87, 2.29], [3.66, 7.01, 3.34], [3.2, 2.89, 4.03], [9.0, 9.59, 7.0], [3.17, 1.97, 6.74], [2.16, 1.98, 0.16], [10.83, 3.61, 4.96], [8.87, 6.75, 9.31], [5.94, 3.96, 10.45], [4.96, 8.79, 4.71], [3.27, 3.75, 10.26], [3.38, 9.49, 2.64]], "Si": [[0.92, 1.17, 1.04], [9.14, 6.96, 3.73], [10.61, 2.17, 5.61], [3.56, 8.47, 3.95], [5.78, 0.92, 3.36], [6.9, 9.57, 10.19], [4.73, 3.07, 9.88], [7.99, 8.73, 6.02], [8.77, 7.25, 10.86], [1.76, 9.35, 8.29], [4.44, 5.88, 2.52], [4.69, 3.45, 4.38], [3.88, 8.93, 10.31], [0.0, 7.46, 1.44]]}}, "density": {"method": "The volume that VASP's r²SCAN+rVV10 gave after the learned potential's quench.", "known_error": "It was 4% from the measured density (root mean square) in 45 oxide glasses and dense films.", "g_per_cm3": 2.14}, "thermal_conductivity": {"method": "Calculated by the harmonic theory of Allen and Feldman, in r²SCAN+rVV10 without spin, by our plane-wave PAW DFT code. That relaxed the cell's atoms again at its volume, to 0.003 eV/Å, and found its force constants by perturbation theory, at 500 eV and Γ. They were interpolated to 4×4×4 wavevectors, with the long-ranged forces of the Born charges. A mode's diffusivity sums its couplings to the others by the heat flux, and we gave that sum's delta function a Gaussian's standard deviation of 1.6 meV, which is four spacings of the lower half of the modes. The modes have Bose–Einstein statistics, and the structure is frozen at every temperature. Anharmonicity, the long free paths of sound waves, any electrons' heat and a film's interfaces are left out.", "known_error": "It usually reads low, and it failed its check on films. For about 55 bulk oxide glasses at room temperature, it gave a median 0.8 of the measured value, and 0.65 to 1.1 for eight in ten. About a quarter of those were measured as diffusivities, which we multiplied by our own heat capacities. For 19 oxide and nitride films the median was 0.8 too, but that range was 0.5 to 1.6, and it predicted the changes between one laboratory's films no better than assuming none. In–Zn and In–Ga–Zn oxides read 0.45 to 0.75, and no oxide of Hf or Zr could be checked. Other temperatures are nearly unchecked, and the cold values can be much lower still, as Si₃N₄'s was at 100 K.", "at_300_k_w_per_m_k": 0.765, "along_x_y_and_z_at_300_k_w_per_m_k": [0.804, 0.753, 0.737], "by_temperature_w_per_m_k": {"100 K": 0.376, "150 K": 0.521, "200 K": 0.627, "250 K": 0.705, "300 K": 0.765, "400 K": 0.848, "500 K": 0.901, "600 K": 0.938}}, "dielectric_response": {"method": "Perturbation theory in r²SCAN+rVV10 by our DFT code, on a shifted 2×2×2 mesh, with the ions' part from the harmonic modes at Γ. One soft mode can dominate that part in a cell.", "known_error": "These weren't themselves checked against measurements. In 356 oxide cells both constants were a median 2% above those of a method in VASP, whose static constant erred by about 25% against measured oxides. That one was 1.6 to 1.8 times too high for five of nine films with much La or Zr, and only 0.4 to 0.6 of the four highest measured constants, those of Nb₂O₅, SrTa₂O₆, LaLuO₃ and a bismuth borate.", "electronic_dielectric_constant": 2.19, "static_dielectric_constant": 4.26, "mean_born_charges_e": {"Al": 2.62, "B": 2.21, "O": -1.6, "Si": 3.25}}, "notes_on_the_results": {"caution": ["In this cell, as last relaxed in r²SCAN+rVV10 by our DFT code, boron has only two neighbours within 2 Å at 1 of 14 sites. The learned potential's fast quench often leaves such atoms, which a real glass needn't have. In r²SCAN+rVV10, cells with them typically have a harmonic mode at 1,800 to 2,100 cm⁻¹, which cells without them lack."]}, "run_times": ["r²SCAN+rVV10 relaxation, perturbation theory with a field and Allen–Feldman sums in our DFT code (102 atoms): 420 s on 16 vCPUs (AMD EPYC)."]}